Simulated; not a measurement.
{"formula": "C6H8Cl2N4S2", "space_group": "P2_1/c", "property": "orbital make-up of the electronic states", "method": {"name": "r²SCAN+rVV10, with Löwdin's projections of the states", "program": "our DFT code", "known_error": "In our tests on 61 crystals, our DFT code and VASP agreed within 0.05 eV on a centre and 1 point on a share nine times in ten, but another choice of orbitals often changes a share by 10 to 60% of itself, and typically moves a centre by 0.1 eV, or by 0.3 for an early metal's d and 0.7 for a metal's p."}, "notes": ["Our DFT code projects the states on free atoms' orbitals, made orthogonal by Löwdin's method, and our own script averages over energy, so counts and shares are approximate.", "A shell's centre is the mean energy of the middle 80% of its filled states, over all its element's atoms, and its marks are the means around their 10% and 90% points. Its count includes its share of the bonds, so a formally empty shell has one too.", "Energies are from the valence-band top, and states are counted down to −12 eV. A shell may have gaps between its marks, so its centre is a mean and needn't be a level. Weight in a distant band can pull a mark far out, and the centre too.", "The shares of the highest filled and the lowest empty state are means over any states that are degenerate with them. Those within 0.3 eV can differ, since a flatter band nearby can outweigh that state.", "The rest of the states lies in shells that aren't named, such as most elements' outer s, or in no orbital, as between the atoms.", "The remaining notes are on the crystal's structure and ground state.", "In a crystal of molecules, the gap in r²SCAN+rVV10 was typically 35 to 45% narrower than by G₀W₀ in our tests."], "caution": "Some of these results are doubtful; see the notes after them.", "values": {"filled_shells": {"C 2p": {"electrons_per_atom": 2.5, "centre_eV": -6.4, "lower_mark_eV": -11.0, "upper_mark_eV": -1.8}, "H 1s": {"electrons_per_atom": 0.5, "centre_eV": -8.46, "lower_mark_eV": -11.3, "upper_mark_eV": -5.6}, "N 2p": {"electrons_per_atom": 3.8, "centre_eV": -7.01, "lower_mark_eV": -11.2, "upper_mark_eV": -1.8}, "S 3p": {"electrons_per_atom": 3.7, "centre_eV": -4.42, "lower_mark_eV": -8.2, "upper_mark_eV": -1.6}, "Cl 3p": {"electrons_per_atom": 5.7, "centre_eV": -1.71, "lower_mark_eV": -2.1, "upper_mark_eV": -1.5}}, "shares_within_0.3_eV_of_the_valence_band_top_percent": {"C 2p": 51, "N 2p": 24, "S 3p": 22, "Cl 3p": 1, "the rest": 1}, "shares_within_0.3_eV_of_the_conduction_band_bottom_percent": {"C 2p": 75, "S 3p": 13, "N 2p": 4, "the rest": 7}, "shares_of_the_highest_filled_state_percent": {"C 2p": 49, "N 2p": 29, "S 3p": 20, "the rest": 1}, "shares_of_the_lowest_empty_state_percent": {"C 2p": 75, "S 3p": 14, "N 2p": 3, "the rest": 7}}, "structure": {"cell": {"a": 4.739, "b": 9.107, "c": 11.778, "beta": 99.59}, "sites": [["C", "4e", 0.0285, 0.2062, 0.1048], ["C", "4e", 0.0424, 0.0753, 0.51], ["C", "4e", 0.2296, 0.1544, 0.4591], ["H", "4e", 0.0446, 0.0125, 0.1882], ["H", "4e", 0.1997, 0.6447, 0.2734], ["H", "4e", 0.2137, 0.6204, 0.8573], ["H", "4e", 0.3476, 0.1216, 0.3924], ["N", "4e", 0.0526, 0.6127, 0.3221], ["N", "4e", 0.0729, 0.6568, 0.9097], ["S", "4e", 0.2665, 0.1682, 0.0122], ["Cl", "4e", 0.4245, 0.6325, 0.7148]], "relaxed_in": "r²SCAN+rVV10", "starting_structure": "a measured one from the Crystallography Open Database"}, "ground_state": {"method": "r²SCAN+rVV10", "program": "our DFT code", "energy_above_hull_meV_per_atom": 169, "magnetic_order": "none"}, "notes_on_the_results": {"notes": ["What a shell has below the lowest energy that is counted, as in the 2s bands of N, O and F, is left out, so its count can be short. That limit may run through a band here, so the marks and centres of C 2p, H 1s and N 2p may depend on it.", "The remaining notes are on the crystal's structure and ground state.", "Its volume ends 5% smaller than in the measured structure from which it began. The calculation leaves out thermal and zero-point expansion."]}, "run_times": {"this_property": ["Our DFT code, r²SCAN+rVV10 single point with density of states (44 atoms, 54 k-points, 360-point k-mesh for the density of states): 57 s on 16 vCPUs (AMD EPYC)."]}}